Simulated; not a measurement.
{"formula": "SrCaSbF2", "space_group": "I4mm", "property": "relaxed structure and formation energy", "method": {"name": "r²SCAN", "program": "dft", "known_error": "On oxides and halides in our tests, it missed measured formation enthalpies by 0.07 eV per atom and volumes by 1% on average. Its competing phases and elements may have used any of our builds. Put on one zero, their energies agreed within 0.13 meV per atom in nine of ten, but about one magnetic run in fifty ended in another state."}, "notes": ["A learned potential took the relaxation's first steps, and DFT finished it. No distortion of lower symmetry was looked for, except any that an order of spins or orbitals brings, so the crystal may be unstable against one.", "The values with spin–orbit coupling rest on a further run, with no atom moved. All the others leave it out.", "The hull is built from a list of measured and predicted phases of these elements, in the same method. Most of those were relaxed by a learned potential and then loosely by DFT, which in a few left the potential's cell as it was.", "The states at the Fermi level are averaged over about 0.1 eV.", "The formation energy is relative to fcc Sr (ferromagnetic in r²SCAN, unlike the real metal; the moments lower that metal by about 8 meV per Sr atom), fcc Ca, rhombohedral Sb and F₂ molecules.", "Our list of phases has no other structure of this formula, so none was compared."], "structure": {"cell": {"a": 3.916, "c": 13.882}, "sites": [["Sr", "2a", 0, 0, 0], ["Ca", "2a", 0, 0, 0.3022], ["Sb", "2a", 0, 0, 0.6548], ["F", "4b", 0, 0.5, 0.3929]], "relaxed_in": "r²SCAN", "before_relaxation": {"source": "a calculated one from the Alexandria database", "space_group": "I4mm", "cell": {"a": 3.952, "c": 14.019}, "sites": [["Sr", "2a", 0, 0, 0], ["Ca", "2a", 0, 0, 0.3015], ["Sb", "2a", 0, 0, 0.6542], ["F", "4b", 0, 0.5, 0.3925]]}}, "values": {"formation_energy_eV_per_atom": -2.975, "energy_above_hull_meV_per_atom": 39, "cohesive_energy_eV_per_atom": 4.61, "band_gap_eV": 0.0, "states_at_fermi_level_per_eV_per_atom": 0.14, "unenhanced_sommerfeld_coefficient_mJ_per_K2_per_mol_of_atoms": 0.34, "density_g_per_cm3": 4.48, "volume_Å3_per_atom": 21.29, "magnetic_order": "none", "formation_energy_with_spin_orbit_eV_per_atom": -2.977, "band_gap_with_spin_orbit_eV": 0.0, "states_at_fermi_level_with_spin_orbit_per_eV_per_atom": 0.14, "dimensions_of_bonding": 3, "is_polar": true, "nearest_neighbours_Å": {"Ca–F": 2.33, "Sr–F": 2.46, "Ca–Sb": 3.44}, "neighbours": {"Sr": "4 F at 2.46 Å and 4 Sb at 3.51 Å", "Ca": "4 F at 2.33 Å and 4 Sb at 3.44 Å", "Sb": "4 Ca at 3.44 Å and 4 Sr at 3.51 Å", "F": "2 Ca at 2.33 Å and 2 Sr at 2.46 Å"}, "shortest_distances_of_other_pairs_Å": {"Sr–Ca": 3.9, "Sr–Sr": 3.92, "Ca–Ca": 3.92, "Sb–Sb": 3.92}, "lowest_mixture_of_other_formulas": [{"formula": "CaF2", "space_group": "Fm-3m", "share_of_atoms": 0.6, "formation_energy_eV_per_atom": -4.245, "structure_is_from": "the Materials Project"}, {"formula": "SrSb", "space_group": "P-62m", "share_of_atoms": 0.4, "formation_energy_eV_per_atom": -1.17, "structure_is_by_analogy": true}], "energy_above_that_mixture_meV_per_atom": 39}, "notes_on_the_results": {"notes": ["Through its 4 F, Sr shares edges with 4 Ca, and corners with 4 Sr (Sr–F–Sr 106°). Through its 4 F, Ca shares edges with 4 Sr, and corners with 4 Ca (Ca–F–Ca 114°). That count leaves out Sb.", "No moments survive from a start with parallel spins. The first, coarse run had moments, which died in the relaxation."]}, "run_times": {"relaxation_and_ground_state": ["The learned potential PET-MAD, first guess at the structure, which DFT may not use (5 atoms): 9 s on 4 vCPUs (AMD EPYC).", "r²SCAN single point, 4 runs (5 atoms): from 6 s (400 k-points, light settings) to 11 s (800 k-points) on 4 vCPUs (AMD EPYC), summing to 33 s.", "r²SCAN relaxation, 2 runs (5 atoms, 400 k-points, spin-polarised, 5 steps): 23 to 25 s each on 4 vCPUs (AMD EPYC).", "r²SCAN single point with band energies (5 atoms, 400 k-points, bands at 184 k-points): 18 s on 4 vCPUs (AMD EPYC).", "r²SCAN single point with density of states (5 atoms, 243 k-points, 1,944-point k-mesh for the density of states): 11 s on 4 vCPUs (AMD EPYC).", "r²SCAN+SOC single point with density of states (5 atoms, 243 k-points, 1,944-point k-mesh for the density of states): 18 s on 16 vCPUs (AMD EPYC).", "Together these used 13 vCPU-minutes."]}}